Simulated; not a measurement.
{"formula": "Ru2AlGe", "space_group": "Fm-3m", "property": "optical response and colour of a metal", "method": {"name": "r²SCAN", "program": "dft", "known_error": "In our tests on 21 metals, its reflectance near 633 nm missed the measured one by 4 percentage points in the median, but by 19 to 28 in copper, TiN and AuAl₂, and in an earlier test by 38 in VN."}, "notes": ["The spectrum is that of independent particles, without local fields or spin–orbit coupling. The free electrons' damping isn't calculated, but taken as 0.1 eV. The transitions between bands are smeared by 0.1 eV, and their lifetimes, which would smooth peaks and dips, are left out.", "A reflectance is a flat surface's at normal incidence, and the colour is that of its mirror reflection in daylight. They and ε are means over polarisations. The film is free-standing and has that mean ε, and the sunlight is AM1.5G. The sphere is far smaller than the wavelength, and a value for a range is a mean over photon energy. The dip is the lowest clear local minimum from 390 to 750 nm, and its place is only rough.", "The lowest plasmon is taken as the first energy at which ε₁ rises through zero with an ε₂ under 2, or under 5 if that zero is sharp. The strongest peak of energy loss can lie far higher."], "structure": {"cell": {"a": 5.966}, "sites": [["Ru", "8c", 0.25, 0.25, 0.25], ["Al", "4a", 0, 0, 0], ["Ge", "4b", 0.5, 0.5, 0.5]], "relaxed_in": "r²SCAN", "starting_structure": "a calculated one from the Materials Project"}, "values": {"unscreened_plasma_energy_of_free_electrons_eV": 6.6, "lowest_plasmon_eV": 1.65, "interband_onset_eV": null, "width_of_clear_window_above_plasmon_eV": 0.0, "reflectance_percent": {"450 nm": 44, "550 nm": 37, "633 nm": 28, "650 nm": 26}, "permittivity_at_633_nm": {"ε1": 7.0, "ε2": 5.7}, "dip_in_reflectance": {"wavelength_nm": 720, "reflectance_percent": 19}, "interband_ε2": {"0.5 eV": 14, "0.75 eV": 4.1, "1 eV": 2.0, "1.25 eV": 1.3, "1.5 eV": 1.5, "2 eV": 5.7, "3 eV": 16, "5 eV": 5.5}, "colour_CIELAB": {"L*": 66, "a*": -4, "b*": -9, "C*": 10}, "sunlight_absorbed_by_an_opaque_piece_percent": 43, "daylight_through_a_10_nm_film_percent": 40, "absorption_of_a_small_sphere_in_water_um2_per_um3": {"400 to 700 nm": 11, "700 to 1350 nm": 15}, "mean_interband_ε2_from_800_to_2500_nm": 3.3}, "ground_state": {"method": "r²SCAN", "program": "dft", "energy_above_hull_meV_per_atom": 9, "magnetic_order": "none"}, "notes_on_the_results": {"notes": ["With the transitions between bands, the lowest plasmon lies at 1.65 eV, where the mean ε₁ rises through zero and ε₂, with the free electrons' part, is 3.3. With such a loss a zero counts only if its width is under a fifth of its energy, and this one's width is 0.24 eV, which depends on the assumed damping.", "Up to 8 eV, the mean ε₂ of the transitions between bands has local peaks of 17 at 2.9 eV and 11 at 7.5 eV. It is already over 1 at 0.3 eV, the lowest energy that is looked at, so no onset is given. It is over 1 at the plasmon, so no clear window, in which it would stay under 1, opens there.", "Between 0.5 and 5 eV, a small sphere of it in water absorbs with its most prominent peak at 1.53 eV, where its cross-section for each volume is 58 μm² per μm³ and ε is −3.6 + 2.8i. The sphere's plasmon needs ε₁ near −3.5 and a small ε₂."]}, "run_times": {"this_property": ["r²SCAN single point with independent-particle optics (4 atoms, 10×10×10 k-mesh, 53 bands, k·p interpolation between the k-points): 19 s on 4 vCPUs (AMD EPYC)."]}}